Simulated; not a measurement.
{"formula": "IrVO5", "space_group": "C2/c", "property": "band gap", "method": {"name": "HSE06, without phonons or spin–orbit coupling", "program": "dft", "known_error": "We have no test on such magnets, and in our tests on 44 magnetic insulators of 3d metals HSE06 missed the measured gap by 0.7 eV on average."}, "notes": ["In our tests on eight semiconductors of Ru or Ir, HSE06's gaps were 0.3 eV wider than measured on average, and r²SCAN's were the nearer in six.", "HSE06 with spin–orbit coupling isn't set up here for magnets.", "Spin–orbit coupling, which is left out, may change this gap.", "An atomic sphere holds only a third to three quarters of a 4d or 5d ion's spin.", "Coordinates of k are in the reciprocal axes of the conventional cell.", "The remaining notes are on the crystal's structure and ground state.", "Without a U, r²SCAN can turn an insulating oxide or halide with moments into a metal.", "r²SCAN can give a metal moments that are too large, or that the real one lacks, and can choose the wrong order."], "caution": "Some of these results are doubtful; see the notes after them.", "values": {"band_gap_eV": 1.25, "gap_type": "indirect", "valence_top_at": "zone-boundary point k = (0, 1, 0)", "conduction_bottom_at": "zone-boundary point k = (0, 0, 0.5)", "least_direct_gap_eV": 1.34, "least_direct_gap_at": "zone-boundary point k = (0, 1, 0)", "band_gap_with_spin_orbit_eV": null, "sizes_of_the_largest_moments_within_atomic_spheres_μB": {"Ir": 0.61}}, "structure": {"cell": {"a": 7.637, "b": 7.628, "c": 7.215, "beta": 119.27}, "sites": [["Ir", "4a", 0, 0, 0], ["V", "4e", 0, 0.3844, 0.25], ["O", "4e", 0, 0.9535, 0.25], ["O", "8f", 0.0161, 0.2506, 0.4469], ["O", "8f", 0.2065, 0.4809, 0.844]], "relaxed_in": "r²SCAN", "starting_structure": "a calculated one from the Alexandria database"}, "ground_state": {"method": "r²SCAN", "program": "dft", "energy_above_hull_meV_per_atom": 64, "band_gap_eV": 0.0, "band_gap_with_spin_orbit_eV": 0.0, "magnetic_order": "antiferromagnetic"}, "notes_on_the_results": {"notes": ["HSE06 can hold up moments and open a false gap in a compound of a 4d or 5d metal that is really a metal, as many ruthenates and molybdates are.", "The structure was relaxed as a metal's, since r²SCAN leaves it no gap.", "The remaining notes are on the crystal's structure and ground state.", "Spin–orbit coupling takes the ground state's density of states at the Fermi level from 0.11 to 0.15 per eV per atom.", "The moments vanish in a run with spin–orbit coupling, so the magnetic order that is given may exist only without it."]}, "run_times": {"this_property": ["HSE06 single point with band energies, 2 runs (14 atoms, 75 k-points, spin-polarised): 61 s (bands at 8 k-points) and 76 s (bands at 5 k-points) on 16 vCPUs (AMD EPYC)."]}}